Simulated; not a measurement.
{"material": "Hf0.5Zr0.5O2 with Al on 6.25% of the cation sites and Ta on 6.25% of the cation sites, stress-free", "series": ["Hf0.5Zr0.5O2 with 2 Al on cation sites and 2 X on cation sites, in a cell of 32 formula units, stress-free: the element X changes", "Hf0.5Zr0.5O2 with n Al on cation sites and n Ta on cation sites, in a cell of 32 formula units, stress-free: the number n changes", "Fluorite oxides with 2 Al on cation sites and 2 Ta on cation sites, in a cell of 32 formula units, stress-free: the host changes", "Hf0.5Zr0.5O2 with 2 X on cation sites and 2 Ta on cation sites, in a cell of 32 formula units, stress-free: the element X changes"], "method": "Plane-wave PAW DFT in our DFT code, with static nuclei, in a neutral periodic cell of 32 formula units, Hf14Zr14Al2Ta2O64. Structures were searched with the learned potential PET-MAD, which also proposed the steps, and relaxed on r²SCAN+rVV10's forces at the k-point (¼, ¼, ¼). Values in r²SCAN, PBEsol and LDA are each relaxed again in that functional, on its own lattice, and HSE06's are single points on the r²SCAN+rVV10 structures. Energies, gaps and charges are taken on four k-points that include Γ, after a search for lower electronic states, which also tries spin in the main method, and in the others if the gap is narrow. A gap is between the last filled and the first empty level there, a defect's included. The smooth cutoff is centred at 570 eV, or 510 eV in HSE06. The cell's edges are free and its angles held, but for the monoclinic phase's own. The polar phase's long axis is a, its polar and spacer layers alternate along b, and its polar axis is c. Space groups are those of the pure oxides. Each phase was tested for a plateau by relaxing its atoms further, towards 0.001 eV/Å, and then its cell if they moved, and any fall of over 0.5 meV per formula unit was kept. The cations are in one fixed quasi-random arrangement. Coordinations are Hoppe's effective ones, with their weighted bond lengths. The search for the tetragonal phase leans against forms in which Hf and Zr lose their eighth bond, and of two searches for a sevenfold phase, one that keeps it whole is preferred to one that half collapses. Two cells' levels are lined up by the mean electrostatic potential at their O atoms. There is no vibrational, surface or interface energy.", "known_errors": ["The checks against measurements give mean differences, for r²SCAN+rVV10 unless another method is named. Our marks were set beforehand. A value's is in brackets, and changes between compositions or stresses have to be within 50% of their size, with 80% going the right way.", "The polar phase's lattice constants, against measured ones of HfO2 with Ce, Y or Zr and of ZrO2: 0.6% off on 16 values (mark 1%). This met our marks.", "The HSE06 gap, against a film of Hf0.5Zr0.5O2: 6% too high on 1 value (mark 10%). This met our marks.", "The tetragonal phase's energy over the monoclinic's at 0 K, against the heats of that change in hot HfO2 and ZrO2: 28% too high on 2 values (mark 30%); the change is 98% off. This missed our marks.", "Whether the dopants with which one lab found a high remanent polarisation (Y, La, Sr, Ba, Nd, Sm and Er) favour polar over monoclinic HfO2, at 6.25%, more than those with a low one (Al, Ga, In, Mg, Co and Ni): 42 of 42 pairs go the right way. This met our marks. The order within either group wasn't tested.", "Which way HfO2's phases move with more Y, Sr, Ba, Mg or Ce, against experiment: 5 of 6 go the right way. This met our marks. The wrong one is Mg's.", "Other dopants weren't checked, nor the effects of vacancies or strain.", "VASP's r²SCAN+rVV10 differs by 6% on 23 energies (of 36 meV per formula unit on average).", "In undoped crystals, on 33 energies (of 47 meV per formula unit on average), the differences from the RPA are 6% for r²SCAN+rVV10, 33% for r²SCAN, 13% for PBEsol, 35% for LDA and 50% for HSE06.", "A doped cell's stress-free phases are searched twice, the second time harder. So a lower form may remain.", "Another quasi-random arrangement of the dopants changed 84 energies between phases by 24% on average, and 28 meV per formula unit at most."], "doubts": ["Some of these results are doubtful; see the notes after them."], "energy_over_the_polar_phase_meV_per_formula_unit": {"monoclinic (P2₁/c)": {"r²SCAN+rVV10": -38.7, "r²SCAN": -54.3, "PBEsol": -55.4, "LDA": -44.3, "HSE06": -66.3, "methods_agree_on_the_sign": "yes"}, "antipolar orthorhombic (Pbca)": {"r²SCAN+rVV10": 4.0, "r²SCAN": 10.7, "PBEsol": 4.2, "LDA": 0.4, "HSE06": 13.4, "methods_agree_on_the_sign": "too close to tell"}, "tetragonal (P4₂/nmc)": {"r²SCAN+rVV10": 17.8, "r²SCAN": 12.0, "PBEsol": 17.7, "LDA": 17.2, "HSE06": 10.1, "methods_agree_on_the_sign": "yes"}, "non-polar orthorhombic (Pbcn)": {"r²SCAN+rVV10": 43.4, "r²SCAN": 8.4, "PBEsol": 45.6, "HSE06": -11.4, "methods_agree_on_the_sign": "no among these, but there is no value in LDA"}}, "lowest_of_these": {"r²SCAN+rVV10": "monoclinic", "r²SCAN": "monoclinic", "PBEsol": "monoclinic", "LDA": "monoclinic", "HSE06": "monoclinic"}, "r²SCAN+rVV10_over_the_polar_phase_in_two_other_quasi_random_arrangements_searched_once_meV_per_formula_unit": [{"monoclinic": -44.6, "antipolar": -5.9, "tetragonal": 7.9, "Pbcn": 36.8}, {"monoclinic": -34.4, "antipolar": 9.4, "tetragonal": 14.1, "Pbcn": 42.7}], "changes": {"from": "Hf0.5Zr0.5O2, stress-free", "the monoclinic (P2₁/c) phase's energy over the polar phase's, in meV per formula unit": {"r²SCAN+rVV10": 0.2, "r²SCAN": 1.4, "PBEsol": 1.0, "LDA": -0.1, "HSE06": -0.7, "methods_agree_on_the_sign": "too close to tell"}, "the antipolar orthorhombic (Pbca) phase's energy over the polar phase's, in meV per formula unit": {"r²SCAN+rVV10": 20.8, "r²SCAN": 23.7, "PBEsol": 18.2, "LDA": 16.3, "HSE06": 23.9, "methods_agree_on_the_sign": "yes"}, "the tetragonal (P4₂/nmc) phase's energy over the polar phase's, in meV per formula unit": {"r²SCAN+rVV10": -36.1, "r²SCAN": -44.4, "PBEsol": -32.8, "LDA": -22.0, "HSE06": -44.1, "methods_agree_on_the_sign": "yes"}, "the non-polar orthorhombic (Pbcn) phase's energy over the polar phase's, in meV per formula unit": {"r²SCAN+rVV10": -44.9, "r²SCAN": -38.1, "PBEsol": -39.9, "HSE06": -30.9, "methods_agree_on_the_sign": "yes among these, but there is no value in LDA"}, "the polar phase's gap, in eV": {"r²SCAN+rVV10": -0.37, "r²SCAN": -0.35, "PBEsol": -0.31, "LDA": -0.34, "HSE06": -0.36, "methods_agree_on_the_sign": "yes"}, "the polar phase's last filled and first empty levels, in eV": {"HSE06": [0.09, -0.27]}}, "phases": {"polar orthorhombic (Pca2₁)": {"search": "PET-MAD relaxed 51 starts, of which 51 kept this phase, and r²SCAN+rVV10 refined 2.", "r²SCAN+rVV10": {"a_b_c_A": [5.252, 4.998, 5.038], "volume_per_cation_site_A3": 33.07, "by_element": {"Al": {"coordination": 5.7, "bond_A": 1.963, "bader_charge_e": 2.6}, "Hf": {"coordination": 6.6, "bond_A": 2.123, "bader_charge_e": 2.73}, "Zr": {"coordination": 6.6, "bond_A": 2.139, "bader_charge_e": 2.69}, "Ta": {"coordination": 6.5, "bond_A": 2.035, "bader_charge_e": 3.04}, "O": {"coordination": 3.3, "bond_A": 2.111, "bader_charge_e": -1.36}}, "mean_anion_shifts_from_fluorite_A": {"tetragonal_along_a": 0.375, "polar_along_c": 0.257, "antipolar_along_c": 0.28}, "rms_shift_from_the_pure_phase_A": 0.11}, "r²SCAN": {"a_b_c_A": [5.274, 5.01, 5.052]}, "PBEsol": {"a_b_c_A": [5.243, 4.996, 5.032]}, "LDA": {"a_b_c_A": [5.193, 4.958, 4.99]}, "gap_eV": {"r²SCAN+rVV10": 4.21, "r²SCAN": 4.23, "PBEsol": 3.72, "LDA": 3.71, "HSE06": 5.36}}, "monoclinic (P2₁/c)": {"search": "PET-MAD relaxed 51 starts, of which 51 kept this phase, and r²SCAN+rVV10 refined 2.", "r²SCAN+rVV10": {"a_b_c_A": [5.289, 5.086, 5.142], "angles_deg": [90.0, 90.0, 98.9], "volume_per_cation_site_A3": 34.17, "by_element": {"Al": {"coordination": 5.4, "bond_A": 1.947, "bader_charge_e": 2.6}, "Hf": {"coordination": 6.7, "bond_A": 2.123, "bader_charge_e": 2.72}, "Zr": {"coordination": 6.6, "bond_A": 2.129, "bader_charge_e": 2.68}, "Ta": {"coordination": 6.6, "bond_A": 2.038, "bader_charge_e": 3.04}, "O": {"coordination": 3.3, "bond_A": 2.11, "bader_charge_e": -1.36}}}, "r²SCAN": {"a_b_c_A": [5.317, 5.105, 5.142], "angles_deg": [90.0, 90.0, 99.0]}, "PBEsol": {"a_b_c_A": [5.282, 5.084, 5.14], "angles_deg": [90.0, 90.0, 99.2]}, "LDA": {"a_b_c_A": [5.227, 5.04, 5.109], "angles_deg": [90.0, 90.0, 99.2]}, "gap_eV": {"r²SCAN+rVV10": 4.04, "r²SCAN": 4.08, "PBEsol": 3.52, "LDA": 3.49, "HSE06": 5.14}, "last_filled_and_first_empty_levels'_shifts_from_the_polar_phase_eV": {"HSE06": [0.04, -0.19]}}, "antipolar orthorhombic (Pbca)": {"search": "PET-MAD relaxed 51 starts, of which 51 kept this phase, and r²SCAN+rVV10 refined 2.", "r²SCAN+rVV10": {"a_b_c_A": [5.207, 4.977, 5.04], "volume_per_cation_site_A3": 32.66, "by_element": {"Al": {"coordination": 5.4, "bond_A": 1.977, "bader_charge_e": 2.6}, "Hf": {"coordination": 6.8, "bond_A": 2.132, "bader_charge_e": 2.73}, "Zr": {"coordination": 6.8, "bond_A": 2.143, "bader_charge_e": 2.69}, "Ta": {"coordination": 6.7, "bond_A": 2.045, "bader_charge_e": 3.04}, "O": {"coordination": 3.4, "bond_A": 2.118, "bader_charge_e": -1.36}}}, "r²SCAN": {"a_b_c_A": [5.217, 4.991, 5.055]}, "PBEsol": {"a_b_c_A": [5.202, 4.973, 5.034]}, "LDA": {"a_b_c_A": [5.162, 4.935, 4.991]}, "gap_eV": {"r²SCAN+rVV10": 4.13, "r²SCAN": 4.12, "PBEsol": 3.64, "LDA": 3.63, "HSE06": 5.27}, "last_filled_and_first_empty_levels'_shifts_from_the_polar_phase_eV": {"HSE06": [-0.06, -0.15]}}, "tetragonal (P4₂/nmc)": {"search": "PET-MAD relaxed 51 starts, of which 51 kept this phase, and r²SCAN+rVV10 refined 4.", "r²SCAN+rVV10": {"a_b_c_A": [5.229, 5.06, 5.042], "volume_per_cation_site_A3": 33.35, "by_element": {"Al": {"coordination": 4.0, "bond_A": 1.805, "bader_charge_e": 2.59}, "Hf": {"coordination": 6.4, "bond_A": 2.125, "bader_charge_e": 2.74}, "Zr": {"coordination": 6.1, "bond_A": 2.121, "bader_charge_e": 2.69}, "Ta": {"coordination": 5.9, "bond_A": 2.006, "bader_charge_e": 3.03}, "O": {"coordination": 3.0, "bond_A": 2.09, "bader_charge_e": -1.36}}, "rms_shift_from_the_pure_phase_A": 0.27, "share_of_Hf_and_Zr_with_eight_bonds_of_those_that_vacancies_allow": 0.54}, "r²SCAN": {"a_b_c_A": [5.261, 5.089, 5.057]}, "PBEsol": {"a_b_c_A": [5.227, 5.075, 5.043]}, "LDA": {"a_b_c_A": [5.134, 4.999, 5.005]}, "gap_eV": {"r²SCAN+rVV10": 4.3, "r²SCAN": 4.39, "PBEsol": 3.85, "LDA": 3.63, "HSE06": 5.44}, "last_filled_and_first_empty_levels'_shifts_from_the_polar_phase_eV": {"HSE06": [-0.16, -0.09]}}, "non-polar orthorhombic (Pbcn)": {"search": "PET-MAD relaxed 51 starts, of which 51 kept this phase, and r²SCAN+rVV10 refined 2.", "r²SCAN+rVV10": {"a_b_c_A": [5.624, 4.917, 5.155], "volume_per_cation_site_A3": 35.64, "by_element": {"Al": {"coordination": 5.9, "bond_A": 1.951, "bader_charge_e": 2.6}, "Hf": {"coordination": 5.7, "bond_A": 2.076, "bader_charge_e": 2.73}, "Zr": {"coordination": 5.8, "bond_A": 2.095, "bader_charge_e": 2.7}, "Ta": {"coordination": 5.8, "bond_A": 1.982, "bader_charge_e": 3.05}, "O": {"coordination": 2.9, "bond_A": 2.066, "bader_charge_e": -1.37}}}, "r²SCAN": {"a_b_c_A": [5.685, 4.905, 5.184]}, "PBEsol": {"a_b_c_A": [5.646, 4.907, 5.156]}, "gap_eV": {"r²SCAN+rVV10": 4.56, "r²SCAN": 4.55, "PBEsol": 4.06, "HSE06": 5.69}, "last_filled_and_first_empty_levels'_shifts_from_the_polar_phase_eV": {"HSE06": [-0.3, 0.03]}}}, "r²SCAN+rVV10_structure_of_the_polar_phase": {"cell_A": [[10.504, 0.0, 0.0], [0.0, 9.997, 0.0], [0.0, 0.0, 10.076]], "fractional_positions": {"Al": "0.0307 0.9975 0.0154; 0.5343 0.4944 0.5135", "Hf": "0.0179 0.0122 0.4955; 0.9828 0.2354 0.7512; 0.0098 0.5076 0.5015; 0.9825 0.7456 0.2525; 0.2689 0.2487 0.4995; 0.2633 0.7404 0.4983; 0.4860 0.2515 0.2573; 0.4833 0.2428 0.7498; 0.5168 0.5102 0.9951; 0.4832 0.7359 0.2507; 0.7314 0.0104 0.7525; 0.7641 0.2403 0.9982; 0.7676 0.2410 0.4981; 0.7695 0.7510 0.0024", "Zr": "0.9842 0.2361 0.2415; 0.0122 0.5107 0.9993; 0.9831 0.7510 0.7555; 0.2377 0.0089 0.2482; 0.2300 0.0081 0.7525; 0.2608 0.2412 0.9985; 0.2318 0.5062 0.7458; 0.2677 0.7433 0.9931; 0.5097 0.0067 0.0035; 0.5137 0.0100 0.4960; 0.7349 0.0106 0.2441; 0.7297 0.5081 0.2535; 0.7369 0.5072 0.7490; 0.7616 0.7433 0.5016", "Ta": "0.2295 0.5109 0.2486; 0.4846 0.7329 0.7381", "O": "0.1356 0.1395 0.1234; 0.1185 0.1483 0.3741; 0.1353 0.1468 0.6250; 0.1029 0.1335 0.8798; 0.0690 0.4124 0.1811; 0.1842 0.4154 0.4222; 0.0657 0.4068 0.6760; 0.1814 0.4104 0.9269; 0.1406 0.6424 0.1291; 0.1062 0.6403 0.3741; 0.1361 0.6425 0.6231; 0.1151 0.6455 0.8759; 0.0682 0.9087 0.1771; 0.1835 0.9087 0.4258; 0.0696 0.9088 0.6715; 0.1789 0.9102 0.9333; 0.3862 0.1184 0.1289; 0.3671 0.1144 0.3771; 0.3841 0.1034 0.6269; 0.3591 0.1077 0.8771; 0.3117 0.3514 0.1868; 0.4363 0.3569 0.4353; 0.3152 0.3385 0.6803; 0.4302 0.3439 0.9284; 0.3816 0.6008 0.1189; 0.3416 0.6203 0.3557; 0.3997 0.6048 0.6067; 0.3697 0.6074 0.8621; 0.3245 0.8471 0.1655; 0.4293 0.8433 0.4250; 0.3190 0.8294 0.6836; 0.4352 0.8388 0.9135; 0.6347 0.1465 0.1249; 0.6169 0.1477 0.3744; 0.6336 0.1407 0.6255; 0.6053 0.1432 0.8766; 0.5659 0.4108 0.1732; 0.6803 0.4093 0.4352; 0.5668 0.4089 0.6776; 0.6826 0.4123 0.9278; 0.6337 0.6477 0.1236; 0.5983 0.6308 0.3806; 0.6323 0.6415 0.6261; 0.6100 0.6519 0.8690; 0.5655 0.9091 0.1820; 0.6815 0.9105 0.4285; 0.5624 0.8956 0.6785; 0.6817 0.9147 0.9334; 0.8930 0.0993 0.1072; 0.8680 0.1057 0.3680; 0.8852 0.1033 0.6189; 0.8480 0.1237 0.8598; 0.8165 0.3382 0.1790; 0.9320 0.3407 0.4254; 0.8184 0.3417 0.6735; 0.9314 0.3459 0.9268; 0.8862 0.6085 0.1280; 0.8589 0.6084 0.3781; 0.8858 0.6090 0.6281; 0.8629 0.6150 0.8784; 0.8147 0.8384 0.1840; 0.9324 0.8428 0.4303; 0.8137 0.8419 0.6827; 0.9351 0.8587 0.9350"}}, "notes_on_the_results": {"doubts": ["The cell that is listed as tetragonal is so only on average. It has distorted with the cell's own period, and only 54% of the Hf and Zr that could have eight bonds keep them. An undistorted tetragonal phase would lie higher.", "In LDA, the Pbcn phase relaxed to a structure nearer to the tetragonal phase. It ended 0.25 Å rms from the pure tetragonal phase, with 0 atoms over 0.7 Å from its sites, and 10% of the way to the antipolar phase."]}, "run_times": ["one phase's search with PET-MAD, and its r²SCAN+rVV10 relaxations in our DFT code, 20 runs (96 atoms): 133 to 753 s each on 8 vCPUs (AMD EPYC, Intel Xeon).", "tighter r²SCAN+rVV10 relaxations of the phases in our DFT code, 15 runs (96 atoms): 91 to 320 s each on 8 vCPUs (Intel Xeon).", "r²SCAN+rVV10 single points in our DFT code, with a search for lower electronic states and Bader charges (96 atoms): 1,929 s on 8 vCPUs (AMD EPYC).", "the phases, bands and saddle relaxed again in r²SCAN, in our DFT code, with steps from PET-MAD (96 atoms): 3,300 s on 8 vCPUs (Intel Xeon).", "tighter r²SCAN relaxations of the phases in our DFT code (96 atoms): 420 s on 8 vCPUs (Intel Xeon).", "r²SCAN single points in our DFT code, with a search for lower electronic states (96 atoms): 1,310 s on 8 vCPUs (Intel Xeon).", "the phases, bands and saddle relaxed again in PBEsol, in our DFT code, with steps from PET-MAD (96 atoms): 1,890 s on 8 vCPUs (Intel Xeon).", "tighter PBEsol relaxations of the phases in our DFT code (96 atoms): 452 s on 8 vCPUs (Intel Xeon).", "PBEsol single points in our DFT code, with a search for lower electronic states (96 atoms): 236 s on 8 vCPUs (AMD EPYC).", "the phases, bands and saddle relaxed again in LDA, in our DFT code, with steps from PET-MAD (96 atoms): 1,951 s on 8 vCPUs (Intel Xeon).", "tighter LDA relaxations of the phases in our DFT code (96 atoms): 211 s on 8 vCPUs (AMD EPYC).", "LDA single points in our DFT code, with a search for lower electronic states (96 atoms): 436 s on 8 vCPUs (Intel Xeon).", "HSE06 single points in our DFT code, with a search for lower electronic states (96 atoms): 4,505 s on 16 vCPUs (Intel Xeon).", "r²SCAN+rVV10 single points in our DFT code, with a search for lower electronic states, 3 runs (96 atoms): 175 to 260 s each on 8 vCPUs (AMD EPYC).", "HSE06 single points in our DFT code, with a search for lower electronic states (96 atoms): 93 s on one H100."]}